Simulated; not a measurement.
{"formula": "LiBePO4", "space_group": "I-4", "property": "refractive index and optical absorption", "method": {"name": "r²SCAN by independent particles, moved to HSE06's gap, without excitons, local fields, phonons or spin–orbit coupling", "program": "dft", "known_error": "In our tests on 54 crystals with direct gaps over 1.2 eV, it missed the refractive index measured below the gap by 3% on average, while Abbe numbers were about a quarter too high, and absorption near the edge was often only half the measured."}, "notes": ["The onsets share the error of HSE06's gap. In our tests on 19 crystals other than halides to which it gave over 6 eV, HSE06 missed the measured gap, mostly an edge of absorption, by 0.65 eV on average, and was usually too narrow.", "The remaining notes are on the crystal's structure and ground state.", "The gap in r²SCAN is typically 20 to 30% too narrow, by our tests."], "values": {"refractive_index_at_long_wavelengths": 1.57, "electronic_permittivity": 2.48, "refractive_index_at_589_nm": 1.58, "refractive_index_at_589_nm_by_polarisation": {"across c": 1.58, "along c": 1.59}, "birefringence_at_long_wavelengths": 0.005, "birefringence_at_589_nm": 0.005, "abbe_number": 95, "onset_of_direct_absorption_at_1_per_μm_eV": 9.22, "onset_above_band_gap_eV": 0.59, "onset_of_direct_absorption_at_10_per_μm_eV": 9.97, "direct_absorption_at_589_nm_per_μm": 0, "efficiency_of_an_ideal_solar_cell_0.5_μm_thick_by_direct_absorption_percent": 0.0}, "structure": {"cell": {"a": 4.409, "c": 7.102}, "sites": [["Li", "2a", 0, 0, 0], ["Be", "2b", 0, 0, 0.5], ["P", "2c", 0, 0.5, 0.25], ["O", "8g", 0.163, 0.2655, 0.3743]], "relaxed_in": "r²SCAN", "starting_structure": "a calculated one from the Alexandria database"}, "ground_state": {"method": "r²SCAN", "program": "dft", "energy_above_hull_meV_per_atom": 23, "magnetic_order": "none"}, "notes_on_the_results": {"notes": ["Every transition is moved up by 1.22 eV, which makes the least direct gap 9.15 eV, as in HSE06. The band gap in HSE06 is 8.63 eV, and without phonons nothing is absorbed between the two.", "The transition across r²SCAN's least direct gap, at Γ, is allowed: its Kane energy 2|p|²/m is 1.29 eV, as a mean over polarisations (1.9 across c and 0.00 along c). That is summed over the 2 transitions within about 0.03 eV of the lowest.", "Some polarisation reaches 1 per μm at 9.19 eV, and at 9.50 eV all of them do, a spread of 0.32 eV. By axis, it is first reached at 9.19 eV across c and 9.50 eV along c.", "Up to 16 eV, the mean ε₂, smoothed by 0.1 eV, has peaks of 3.5 at 12.0 eV and 4.4 at 12.6 eV.", "The remaining notes are on the crystal's structure and ground state.", "The crystal lies 23 meV per atom above another structure of this formula, one built by analogy with a form of LiZnPO₄, in space group R3."]}, "run_times": {"this_property": ["HSE06 single point with band energies (7 atoms, 75 k-points, bands at 6 k-points): 8 s on 16 vCPUs (Intel Xeon).", "r²SCAN single point with independent-particle optics (7 atoms, 245 k-points, 38 bands, k·p interpolation between the k-points): 35 s on 4 vCPUs (Intel Xeon).", "r²SCAN single point with independent-particle optics (7 atoms, 245 k-points, 1 k-point for the optics, 15 empty bands): 6 s on 4 vCPUs (Intel Xeon).", "Together these used 4.9 vCPU-minutes."]}}